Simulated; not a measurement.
{"formula": "CuReO4", "space_group": "I4_1cd", "property": "spin–orbit splittings at the band edges", "method": {"name": "r²SCAN with spin–orbit coupling", "program": "dft", "known_error": "In our tests on 11 semiconductors with no atom heavier than tellurium, r²SCAN's split-off energies were typically 5% under the measured ones (in Carrier and Wei, arXiv:cond-mat/0403409), while its gaps are usually too narrow, and its spin splittings have had only one test against measurement (Sakano et al., arXiv:1205.3005)."}, "notes": ["The bands, and so the gap, were made self-consistent with spin–orbit coupling, with no atom moved.", "Coordinates of k are in the reciprocal axes of the conventional cell.", "The remaining notes are on the crystal's structure and ground state.", "r²SCAN binds monovalent Cu in oxides too weakly against divalent Cu and the metal, by about 0.1 eV for each Cu atom in our test against measurement. So it makes Cu₂O unstable against CuO and Cu, though the real one is stable.", "r²SCAN puts Cu's and Ag's filled d levels too high, so such a compound's gap is typically 0.8 to 1.5 eV too narrow, and can close."], "structure": {"cell": {"a": 13.77, "c": 7.533}, "sites": [["Cu", "16b", 0.1118, 0.1557, 0], ["Re", "16b", 0.1034, 0.3576, 0.6977], ["O", "16b", 0.0214, 0.3706, 0.1671], ["O", "16b", 0.0354, 0.1492, 0.5381], ["O", "16b", 0.1268, 0.2622, 0.8425], ["O", "16b", 0.1579, 0.3365, 0.4915]], "relaxed_in": "r²SCAN", "starting_structure": "a calculated one from the Materials Project"}, "values": {"r²SCAN_gap_without_the_coupling_eV": 1.64, "r²SCAN_gap_with_the_coupling_eV": 1.56, "valence_top_at": "near k = (0.17, 0, 0.17)", "conduction_bottom_at": "near k = (0, 0, 0.17)", "valence_spin_splitting_meV": 12, "valence_spin_splitting_coefficient_α_eV_Å": 0.07, "conduction_spin_splitting_meV": 0, "conduction_spin_splitting_coefficient_α_eV_Å": "under 0.05"}, "ground_state": {"method": "r²SCAN", "program": "dft", "energy_above_hull_meV_per_atom": 1, "magnetic_order": "none"}, "notes_on_the_results": {"notes": ["Without the coupling, the conduction edge at Γ has three levels within 128 meV. With it, the second pair of levels there lies 133 meV higher than the first, and the third 164 meV higher. The closest fit to one threefold level has a split-off energy of 74 meV. That doesn't count as a value, since without the coupling another level lies only 87 meV beyond them, and may be among those pairs.", "Without the coupling, the valence edge isn't a threefold level that lies clear of the other bands, so it gets no split-off energy.", "Spins at the valence edge: the band's two branches lie 12 meV apart. The edge lies 0.158 Å⁻¹ from Γ, where time reversal makes them meet, and 3.7 meV higher than the band there. Near Γ they part by 2αk, with a linear coefficient α of 0.07 eV Å across [0 0 1] and next to nothing along it. The spins circle round the point at right angles to k, in Rashba's pattern. Their component along any one axis makes up at most 50% of their squared length, with each direction of k weighted by its splitting squared. Rashba's pattern makes up 100% of the spins' squared length, with the same weights.", "Spins at the conduction edge: the band's two branches lie within 1 meV of each other. Near Γ they have no splitting that is linear in k, or one with a coefficient under 0.05 eV Å. The fit gives about 0.034, which is too small to be resolved here."]}, "run_times": {"this_property": ["r²SCAN+SOC single point with band energies (48 atoms, 3×3×3 k-mesh, with a search for the band edges over many further k-points): 4.7 min on 16 vCPUs (AMD EPYC)."]}}